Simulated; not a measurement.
{"formula": "Y2RhCu3Ge4", "space_group": "P-4m2", "property": "electric field gradients and quadrupole couplings", "method": {"name": "r²SCAN", "program": "dft", "known_error": "In our tests on 74 crystals, 83 quadrupole couplings of various elements lay typically 10% from the measured ones, and within 25% four times in five, though small ones can be far off."}, "notes": ["The gradients are for atoms at rest. Vzz is the tensor's principal value of largest size. A coupling is the size of eQVzz/h, for the isotope's tabulated quadrupole moment Q (Stone, IAEA, INDC(NDS)-0833, 2021). A site's number counts its element's sites in the structure's order."], "caution": "Some of these results are doubtful; see the notes after them.", "structure": {"cell": {"a": 4.114, "c": 10.024}, "sites": [["Y", "2g", 0, 0.5, 0.2508], ["Rh", "1a", 0, 0, 0], ["Cu", "1b", 0.5, 0.5, 0], ["Cu", "2g", 0, 0.5, 0.6319], ["Ge", "1c", 0.5, 0.5, 0.5], ["Ge", "1d", 0, 0, 0.5], ["Ge", "2g", 0, 0.5, 0.8666]], "relaxed_in": "r²SCAN", "starting_structure": "a calculated one from the Alexandria database"}, "values": {"sites": {"Y": {"Vzz_1e21_V_per_m2": -1.29, "asymmetry": 0.95}, "Rh": {"Vzz_1e21_V_per_m2": -3.61, "asymmetry": 0.0}, "Cu1": {"Vzz_1e21_V_per_m2": 1.64, "asymmetry": 0.0, "Vzz_axis": "along c", "isotope": "63Cu", "quadrupole_coupling_size_MHz": 8.71, "highest_NQR_line_MHz": 4.36}, "Cu2": {"Vzz_1e21_V_per_m2": 0.12, "asymmetry": 0.62, "Vzz_axis": "at right angles to c", "isotope": "63Cu", "quadrupole_coupling_size_MHz": 0.62, "highest_NQR_line_MHz": 0.329}, "Ge1": {"Vzz_1e21_V_per_m2": -10.3, "asymmetry": 0.0, "isotope": "73Ge", "quadrupole_coupling_size_MHz": 48.9, "highest_NQR_line_MHz": 8.15}, "Ge2": {"Vzz_1e21_V_per_m2": -10.5, "asymmetry": 0.0, "isotope": "73Ge", "quadrupole_coupling_size_MHz": 49.8, "highest_NQR_line_MHz": 8.3}, "Ge3": {"Vzz_1e21_V_per_m2": -3.11, "asymmetry": 0.65, "isotope": "73Ge", "quadrupole_coupling_size_MHz": 14.7, "highest_NQR_line_MHz": 2.37}}}, "ground_state": {"method": "r²SCAN", "program": "dft", "energy_above_hull_meV_per_atom": 73, "magnetic_order": "none"}, "notes_on_the_results": {"notes": ["At Cu2, a coarser mesh of k-points changes the gradient by 24%.", "By Löwdin's projections, Cu1's d orbitals hold 9.69 electrons, and dxy + dx²−y² − (dxz + dyz)/2 − dz² is +0.02, with z along the axis of Vzz; Cu2's d orbitals hold 9.68 electrons, and dxy + dx²−y² − (dxz + dyz)/2 − dz² is 0.00, with z along the axis of Vzz. These counts move charge from anions to cations, so they compare only between sites with like neighbours, and to about 0.03 electron. A positive imbalance makes Vzz more positive, but uneven p orbitals, which aren't counted, often outweigh it.", "At Y, Rh, Ge1, Ge2 and Ge3, a coarser mesh of k-points may change the gradient by up to a quarter, or by 0.04 × 10²¹ V/m² where it is small.", "Where the asymmetry is near 1, Vzz's sign and axis say little."]}, "run_times": {"this_property": ["r²SCAN single point with electric field gradients, 2 runs (10 atoms): 25 s (1,152 k-points) and 28 s (2,312 k-points) on 16 vCPUs (AMD EPYC).", "r²SCAN single point (10 atoms, 576 k-points): 55 s on 4 vCPUs (AMD EPYC).", "Together these used 18 vCPU-minutes."]}}